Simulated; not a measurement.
{"film": "TiN", "face": "TiN(100)", "precursor": "Ti(N(CH3)2)3Cp", "co_reactants": ["(CH3)2NNH2"], "abbreviations": {"CpH": "cyclopentadiene, C5H6", "Cp": "cyclopentadienyl, C5H5"}, "about": "A calculated cycle of thermal atomic layer deposition (ALD), in growth on one face of the film itself, so it says nothing of nucleation on another material. Its values are calculated, and use a measurement only where they say so. The precursor and the process may never have been tried, and volatility wasn't calculated. * marks an adsorbed species, (g) a gas and (s) a solid. Formulas show which atoms are joined, and no multiple bonds.", "caveat": "In rev-vdW-DF2's tests of this slab with Cl, CO and an adatom, a finer k-mesh than the energies' moved an energy of adsorption by up to 0.03 eV (1.4%), a wider cell (where the site was the same) by 0.010 eV (0.5%), and more held layers by 0.12 eV (6.2%), where the percentages are of those energies' mean size. Its low work function can bring the program's warning of density in the vacuum, but 7.5 Å more vacuum moved the energies of NH₃, NH₂ and Br by under 0.001 eV (0.1% of their binding). Vibrations are taken on a rigid slab, so by the reduced mass the stretch of a bond to one of its N, other than H's, can be a quarter or more too low.", "series": ["Thermal ALD on TiN(100) with (CH3)2NNH2, in which the metal's precursor changes", "Thermal ALD on TiN(100) from Ti(N(CH3)2)3Cp, in which the co-reactant changes", "Thermal ALD from Ti(N(CH3)2)3Cp and (CH3)2NNH2, in which the film or its face changes"], "conditions": "Ti(N(CH3)2)3Cp at 10 Pa for 2 s, then (CH3)2NNH2 at 100 Pa for 10 s, each followed by 5 s in vacuum.", "method": {"slab": "The slab was cut from the crystal at rev-vdW-DF2's lattice (a = 4.230 Å), and is 6.4 Å thick, with its lowest 50% of atoms held and N and Ti outermost. In rev-vdW-DF2 it had the lowest surface energy of 6 endings with the film's own formula, of 6 low-index faces that aren't polar, each in its smallest cell.", "dft": "Plane-wave PAW DFT in our DFT code. Each adsorbed fragment and each step was calculated alone on a slab about 11 to 14 Å wide. Learned potentials proposed poses and paths, and rev-vdW-DF2 gave the structures and the adsorbates' harmonic vibrations. r²SCAN+rVV10, optB88-vdW and RPBE are single points on those. optB88-vdW is close kin to rev-vdW-DF2, so their agreement shows little. RPBE has no dispersion, and can leave a molecule unbound on those structures, which acts as a false barrier to its landing, so its kinetics means little for bulky precursors.", "network": "The steps were listed by rule: the loss of each ligand, the scissions of small fragments, chosen transfers of H and of ligands, and the ways to volatile products. A step outside that list may be faster. A metal complex or silane that any of our cycles doses is taken only in the pose in which it lands, even where a step makes it on the face. Some have a form that is lower by 0.2 to about 2 eV, so such a step can be far too slow. A larger ligand breaks down only by the one or two routes that a rough search with the learned potential PET-MAD found easiest, and takes H in one order. That choice matters: for one Ru precursor, adding other cycles' carbon fragments cut the growth 7 to 600 times, and the precursor's own deposition thousands of times. On a nitride the metal can also take one NH3, or a fragment of it, which may have fewer H as ligands leave. It keeps that while its other ligands leave in one assumed order. The metal and its N then join a nitride as at a kink, bare or with one adsorbed O, or in the further run with one halogen, and nitrides can grow in every run. No N bridges two adsorbed metal atoms, and the slab's own N can be bonded to, but leaves only by way of the solid. An amine or a hydrazine gives the metal N only by breaking on the face. For crowding, species with only N, H and the metal count as a co-reactant's, whichever reactant brought their N.", "rates": "Harmonic transition-state theory, on the adsorbates' own modes less a saddle's lowest, with those under 50 cm⁻¹ raised to that, and ideal gases with their full entropy. There's no tunnelling, and equivalent paths count once. Diffusion and a molecule's landing in its adsorbed state are assumed to have no barrier. An atom joins or leaves a solid, with no barrier, as a bare adatom. On a flat face a lone one usually lies well above the solid, so the last ligand may leave more easily at a real step or island. A metal atom can also do so with one of the face's O, as at a kink, and in a further run with one halogen. Either can give etching, which may or may not be real. Where DFT's layers of a compound film's own elements, or of Al or Zn, gather into islands, atoms also pass straight between those and the solids, which can speed etching as well as growth, though a step's values are a lone adatom's. Other atoms first have to leave theirs.", "simulation": "Our own mean-field rate equations, with 15 sites a nm² and nothing fitted to measurements, ran from the clean face for up to 100 cycles. Residues can go on building up for thousands, so even a growth that isn't marked as still changing may later fall, or stop. By-products never return, one with a metal, Si or B but no C or H leaves no faster than its vapour pressure in that functional allows (where it isn't also a reactant, and the calculated solids and 100 Pa of O2 can make it up; RPBE's is often many powers of ten above the others', and can give false etching), and the face keeps its structure. In a cycle, residues stay on top and block the face, and a solid that their chemical potentials favour is only noted. The precursor was also run by itself, on the steps that all its cycles on this face share, and once more with its metal's carbides, nitrides, oxides and phosphides free to grow and one atomic layer of the film within reach. Any carbon of its own can also become graphite, with no barrier, in a third such run, and in no other. In those three its own O, and its N except on a nitride, are crowded as its other fragments are. No other solid has a surface of its own, so the model can miss the growth of an oxide that ends a real window. The cycles ended sooner only where they repeated exactly, or were very slow to integrate. Any others are marked as still changing if their deposit varied by over 5% plus 0.005 atoms a nm² in the last 30, unless they swing. A swing's mean can depend on the time steps. The metal and each calculated compound of the film's two elements can grow, with no barrier to nucleation or to mixing, though a bare metal atom reaches a compound only through its pure solid, and one atomic layer of the earlier film can react in each cycle, or in the whole of a reactant's run by itself. Many windows rest on that depth. Bare foreign adatoms that are under 1e-20 a site name no solid, unless the face also holds islands of them, or bare carbon chains.", "crowding": "A fragment's binding weakens as in DFT's layers of it, or of one with the same two or more atoms other than H, and steeply beyond the densest, which a small cell can make too sharp for a large ligand. Any other, and NH3, is raised by the layer's spreading pressure times its van der Waals footprint, and if it's volatile by at most its binding. Any attraction in DFT's layers is left out, unless single atoms gather into islands. A gas with a calculated vapour pressure counts as volatile above 1e-4 Pa, a sharp switch that can itself start or stop the growth. Only this cycle's own layers lend their curves, so another cycle on this face may crowd the same fragment differently. A molecule that may lie on top of the layer takes almost no room, so one that evaporates slowly can pile up past a layer. A metal complex's saddle is raised as its reactants are, and any other by the mean of its two sides. There are no hydrogen bonds between unlike species, so NH3 and H2O are hindered too much. In 5678 of our rev-vdW-DF2 calculations of a fragment or a saddle in a layer of another, made after this rule was chosen, the mean rise was 0.52 eV, and 0.80 eV by this rule, whose mean error was 0.50 eV (77% of the rises' mean size). 40% of those layers were of O, CO, Cl or F, and 75% on pure metals. A full layer can jam, since a step's products need their whole size in it, which can give a false lack of growth. Growth can be very sensitive to those sizes: making one residue 7% smaller cut one cycle's a hundredfold, and giving fragments that differ only in H their own sizes, in place of one, moved some onsets by over 200 K, in several functionals alike. The model also assumes that H crowds only H, that bare metal atoms crowd only each other, that a co-reactant's own O, N, halogen, Si, B, Al or Zn species crowd only each other (but for O beside a halide or oxide precursor), and that all the rest crowd each other. In DFT's layers those groups do crowd each other. The assumption stands in for a real layer's defects and for reactions on top of it, so the groups' amounts can add up to more than a real face holds. One further run has a single group. Where a layer was calculated in two cells, and its lone fragment binds more strongly in the wider one than in the narrower, that gain is left out, as is any smaller repulsion."}, "checks_against_measurements": ["This model missed our pass mark against published processes (70% of each outcome right, and temperatures within 50 K, better than guessing their median and 75% in order). So did an earlier version, whose cases guided its changes. It ran at its own doses, on flat faces, and is fitted to no case, but wasn't built blind to any. Growth counted, self-limited or not, at any temperature that the paper tried, unless one foreign solid stayed favoured. The figures are rev-vdW-DF2's. Its new cases are too few for a pass. Of 6 processes that grew the metal, it grew it in 3, but all of those are just old cases with one more dose. In 6 that grew an oxide or a nitride, it grew no metal, but nothing else either. For 7 precursors, its temperatures of decomposition were a mean 219 K from the published ones (42% of the absolute temperature; +162 K with its sign), or 120 K (23%; +40 K) if their carbon can become graphite, against 85 K for guessing their median. Many of the published ones are only upper bounds, and one is disputed. On the old cases, which are no test of the changes, it grew the metal in 19 of the 24 that did (RPBE in 4, and rev-vdW-DF2 in 2 if every adsorbate crowds every other), and wrongly in 3 of the 11 that didn't. It was off by 78 K (16%; +58 K) in 18 lowest reported temperatures of growth, against 47 K for guessing, and by 267 K (50%; +255 K) in 8 of decomposition, or 126 K (24%; +37 K) with graphite, against 86 K. Temperatures outside 50 to 650 °C count as those ends, and without graphite 9 of the 15 precursors didn't decompose below 650 °C. Most of the processes that grew the metal burn the ligands of Ru, Rh or Ir, and none confirms the model's growth from a chloride, or of a silicide or an aluminide.", "The model also missed our pass mark on published processes for Co, Cu, Ni, Pt, W and four nitrides, with no silicide or aluminide among them. They were listed beforehand, but the model was then changed after runs on closely related cycles, and a few weren't calculated. In rev-vdW-DF2 it grew the metal in 13 of 15 that did (7 if every adsorbate crowds every other, and 4 in RPBE), though two of those were only a Cu precursor's own decomposition. The count stayed at 13 until more of nitrogen's steps were added, which made it 14, but that came after these results had been seen, so the gain is no test. It grew the metal in just 2 of 12 more that had been set aside as poorer tests. It grew a conducting nitride in 2 of 10 that did, and only from 450 °C. Of 28 that gave an oxide, another nitride or nothing, it wrongly grew the conductor in 11 (4 with that crowding), and nothing in 14. With O₂ or O₃ as the only co-reactant, all 12 processes of Co, Cu, Ni and W really gave oxides, but it gave the metal in 7. It was off by a mean 122 K (23% of the absolute temperature; +89 K with its sign) in 11 lowest reported temperatures of growth, most of all on the nitrides, against 79 K for guessing their median. In 11 temperatures of decomposition, many only bounds and none on Cu or Ni, it was off by 264 K (51%; +264 K), or 135 K (26%; +84 K) with graphite, against 66 K. Those figures count as 650 °C the 2 that didn't grow below that, and the 7 that didn't decompose (1 with graphite).", "Against the tabulated enthalpies of 26 whole reactions of 12 precursors (halides, carbonyls and RuO₄), for each molecule of precursor, the mean absolute error was 1.57 eV (47% of the mean size) in rev-vdW-DF2, 1.59 (47%) in r²SCAN+rVV10, 1.94 (57%) in optB88-vdW and 1.76 (52%) in RPBE. Every one was too far uphill in every method, so the methods' spread doesn't show this error. VASP repeated three of them in all but RPBE, and was a further 0.05 to 0.36 eV uphill (2% to 13% of the error). In rev-vdW-DF2, 93 differences between them of over 0.3 eV (5.1 on average) were 15% off, and 95% had the right sign. So rev-vdW-DF2 missed our pass mark (0.5 eV and 15%). For 3 that burn two precursors' ligands, the mean absolute error was 5.53 eV (8.9% of the mean size) in rev-vdW-DF2, 4.46 (7.1%) in r²SCAN+rVV10, 5.67 (9.1%) in optB88-vdW and 4.88 (7.8%) in RPBE. So rev-vdW-DF2 missed our pass mark (the same).", "Against 15 barriers of small molecules on Ru, Rh, Ir and NiAl, derived from measurements (three are those of functionals that match molecular beams, one of them RPBE), the mean absolute error was 0.41 eV (46% of the mean size) in rev-vdW-DF2, 0.50 (55%) in r²SCAN+rVV10, 0.35 (39%) in optB88-vdW and 0.16 (18%) in RPBE. On average rev-vdW-DF2 put the 7 from the gas 0.56 eV (77%) too low, the 5 splittings on the surface 0.29 eV (31%) too low and the 3 recombinations 0.28 eV (22%) too high. In rev-vdW-DF2, 29 differences between them of over 0.2 eV (0.87 on average) were 58% off, and 86% had the right sign. So rev-vdW-DF2 missed our pass mark (0.2 eV and 25%, with differences under 50% off and 85% right in sign). RPBE met it. Trends between faces are barely tested. No measured case had a halogen, a precursor or a large ligand, or was on Mo or a silicide.", "Against 9 binding energies of H, O and small molecules on Ru, Rh and Ir, derived from measurements, the mean absolute error was 0.33 eV (29% of the mean size) in rev-vdW-DF2, 0.49 (43%) in r²SCAN+rVV10, 0.33 (29%) in optB88-vdW and 0.29 (25%) in RPBE. In rev-vdW-DF2, all of them were too strong. RPBE's error is mostly that of NH₃ and two alkanes, which it binds too weakly or not at all. In rev-vdW-DF2, 7 differences between them of over 0.2 eV (0.61 on average) were 25% off, and 100% had the right sign. So rev-vdW-DF2 missed our pass mark (0.2 eV and 25%, with differences under 50% off and 85% right in sign). Trends between faces are barely tested. No measured case had a halogen, a precursor or a large ligand, or was on Mo or a compound."], "this_network": {"fragments": 115, "steps": {"with a saddle": 198, "with no saddle on their lowest proposed path": 3, "with an estimated top": 12, "left out for want of a value": 2}, "layers": 15, "left_out": ["Ti(N(CH3)2)3(NH3)(Cp)* → Ti(HN(CH3)2)(N(CH3)2)2(NH2)(Cp)*", "Ti(N(CH3)2)3(NH3)(Cp)* → Ti(N(CH3)2)3(NH2)(Cp)* + H*"]}, "how_steps_are_given": "Each functional's list is the reaction energy and the barrier (electronic, in eV), and log10 of the rate constant per second at 200, 300 and 400 °C. All are for the bare face, and count from reactants that lie apart, so crowding changes them. A rate is the constant times each reactant's coverage, and a landing's is for one site at its dose's pressure. The bonds and the prefactor are rev-vdW-DF2's, and the prefactor goes with the electronic barrier at 300 °C. The lists of fastest steps rank only scissions, chosen transfers and desorption, and not additions or most other reverse steps, which may be faster.", "cycle": {"simulation": "rev-vdW-DF2's at 375 °C", "outcome": "self-limited growth", "its last cycle's balance for each Ti atom, to two figures, without traces but with side reactions, which an endless supply of gas can make huge": "Ti(N(CH3)2)3Cp(g) + 2.2e+07 (CH3)2NNH2(g) → TiN(s) + CpH(g) + 470000 HN(CH3)2(g) + 2.2e+07 CH3NCH2(g) + 13 N2H4(g) + 780 NHNH(g) + 2700 H2(g) + 160000 N2(g) + 2.2e+07 NH3(g)", "route": "One closed route along that cycle's net flows, for one unit of TiN. Others run beside it, so its net reaction needn't be the balance.", "net": {"reaction": "Ti(N(CH3)2)3Cp(g) + 3/2 (CH3)2NNH2(g) → TiN(s) + CpH(g) + 3/2 HN(CH3)2(g) + 3 CH3NCH2(g) + H2(g) + 1/2 NH3(g)", "electronic energy, and free energy at 200, 300 and 400 °C with each gas at 1 bar, in eV": {"rev-vdW-DF2": [0.73, -3.09, -3.77, -4.45], "r²SCAN+rVV10": [1.04, -2.78, -3.46, -4.14], "optB88-vdW": [0.74, -3.08, -3.76, -4.44], "RPBE": [-0.18, -4.0, -4.68, -5.36]}, "agreement": "The functionals agree on the sign at 300 °C, where they differ by up to 1.22 eV, or 31% of its mean size."}, "doses": [{"dose": "Ti(N(CH3)2)3Cp", "sum": "Ti(N(CH3)2)3Cp(g) → Ti(N(CH3)2)(Cp)* + 2 CH3NCH2(g) + H2(g)", "steps": [{"step": "Ti(N(CH3)2)3Cp(g) → Ti(N(CH3)2)3(Cp)*", "rev-vdW-DF2": [-1.11, 0.0, 3.7, 3.6, 2.3], "r²SCAN+rVV10": [-1.83, 0.0, 3.7, 3.7, 3.6], "optB88-vdW": [-1.47, 0.0, 3.7, 3.7, 3.6], "RPBE": [1.8, 1.8, -25.6, -22.0, -19.5]}, {"step": "Ti(N(CH3)2)3(Cp)* → Ti(N(CH3)2)3* + (Cp)*", "rev-vdW-DF2": [-1.22, 7.3, 8.4, 9.2], "r²SCAN+rVV10": [-0.95, 0.87, 4.7, 6.3, 7.4], "optB88-vdW": [-1.16, 0.65, 7.0, 8.2, 9.0], "RPBE": [-1.41, 0.46, 9.1, 9.9, 10.5], "bonds_at_the_saddle": "Ti–C 2.30 Å", "log10_prefactor": 13.9}, {"step": "Ti(N(CH3)2)3* → Ti(N(CH3)2)2* + N(CH3)2*", "rev-vdW-DF2": [0.78, 1.6, -3.1, -0.2, 1.8], "r²SCAN+rVV10": [0.65, 1.61, -3.3, -0.3, 1.7], "optB88-vdW": [0.73, 1.57, -2.8, 0.0, 2.0], "RPBE": [0.68, 1.46, -1.7, 1.0, 2.9], "bonds_at_the_saddle": "Ti–N 3.43 Å", "log10_prefactor": 13.8}, {"step": "Ti(N(CH3)2)2* + (Cp)* → Ti(N(CH3)2)2(Cp)*", "note": "Its top is the highest of several saddles.", "rev-vdW-DF2": [-0.92, 9.1, 9.6, 10.0], "r²SCAN+rVV10": [-0.88, 0.31, 8.6, 9.2, 9.6], "optB88-vdW": [-0.86, 0.24, 9.3, 9.7, 10.1], "RPBE": [-0.72, 0.42, 7.4, 8.2, 8.7], "bonds_at_the_saddle": "Ti–C 3.11 Å", "log10_prefactor": 11.9}, {"step": "Ti(N(CH3)2)2(Cp)* → Ti(N(CH3)2)(Cp)* + N(CH3)2*", "rev-vdW-DF2": [0.55, 1.32, 0.2, 2.6, 4.3], "r²SCAN+rVV10": [0.49, 1.26, 0.8, 3.1, 4.7], "optB88-vdW": [0.53, 1.28, 0.6, 2.9, 4.6], "RPBE": [0.03, 0.98, 3.8, 5.5, 6.8], "bonds_at_the_saddle": "Ti–N 3.61 Å", "log10_prefactor": 14.2}, {"step": "N(CH3)2* → CH3NCH2* + H*", "times": "2", "rev-vdW-DF2": [1.05, 1.05, 2.9, 4.5, 5.7], "r²SCAN+rVV10": [1.1, 1.1, 2.2, 3.9, 5.2], "optB88-vdW": [1.01, 1.01, 3.1, 4.7, 5.8], "RPBE": [1.11, 1.14, 1.1, 3.1, 4.4], "bonds_at_the_saddle": "C–H 2.22 Å", "log10_prefactor": 13.7}, {"step": "CH3NCH2* → CH3NCH2(g)", "times": "2", "rev-vdW-DF2": [1.04, 1.04, 6.4, 8.1, 9.3], "r²SCAN+rVV10": [1.16, 1.16, 5.1, 7.0, 8.4], "optB88-vdW": [1.13, 1.13, 5.5, 7.3, 8.7], "RPBE": [0.27, 0.27, 13.0, 13.1, 13.1], "log10_prefactor": 17.3}, {"step": "2 H* → H2*", "rev-vdW-DF2": [-0.61, 0.27, 9.3, 9.9, 10.3], "r²SCAN+rVV10": [-0.36, 0.49, 7.0, 8.0, 8.7], "optB88-vdW": [-0.51, 0.43, 7.6, 8.5, 9.1], "RPBE": [-0.54, 0.39, 8.1, 8.9, 9.4], "bonds_at_the_saddle": "H–H 1.19 Å", "log10_prefactor": 12.3}, {"step": "H2* → H2(g)", "rev-vdW-DF2": [0.12, 0.12, 13.0, 13.1, 13.1], "r²SCAN+rVV10": [0.17, 0.17, 12.6, 12.7, 12.8], "optB88-vdW": [0.13, 0.13, 13.0, 13.1, 13.1], "RPBE": [-0.07, 0.0, 13.0, 13.1, 13.1], "log10_prefactor": 14.1}]}, {"dose": "(CH3)2NNH2", "sum": "Ti(N(CH3)2)(Cp)* + 3/2 (CH3)2NNH2(g) → TiN(s) + CpH(g) + 3/2 HN(CH3)2(g) + CH3NCH2(g) + 1/2 NH3(g)", "steps": [{"step": "(CH3)2NNH2(g) → (CH3)2NNH2*", "times": "3/2", "rev-vdW-DF2": [-1.15, 0.0, 5.0, 5.0, 4.9], "r²SCAN+rVV10": [-1.3, 0.0, 5.0, 5.0, 4.9], "optB88-vdW": [-1.26, 0.0, 5.0, 5.0, 4.9], "RPBE": [-0.02, 0.0, -0.4, -0.2, 0.0]}, {"step": "(CH3)2NNH2* → CH3N(CH3)NH* + H*", "times": "3/2", "rev-vdW-DF2": [0.29, 0.7, 6.5, 7.5, 8.2], "r²SCAN+rVV10": [0.08, 0.67, 6.8, 7.8, 8.5], "optB88-vdW": [0.17, 0.72, 6.2, 7.3, 8.0], "RPBE": [0.23, 0.75, 5.8, 7.0, 7.8], "bonds_at_the_saddle": "N–H 1.47 Å", "log10_prefactor": 13.6}, {"step": "CH3N(CH3)NH* → N(CH3)2* + NH*", "times": "3/2", "rev-vdW-DF2": [-0.4, 0.96, 4.0, 5.7, 6.9], "r²SCAN+rVV10": [-0.61, 0.93, 4.3, 5.9, 7.1], "optB88-vdW": [-0.56, 0.87, 4.9, 6.4, 7.5], "RPBE": [-0.79, 0.92, 4.4, 6.0, 7.1], "bonds_at_the_saddle": "N–N 1.99 Å", "log10_prefactor": 14.1}, {"step": "2 NH* → NH2* + N*", "times": "1/2", "rev-vdW-DF2": [1.02, 1.9, 3.6, 4.9], "r²SCAN+rVV10": [0.46, 1.25, -0.5, 1.6, 3.2], "optB88-vdW": [0.47, 1.26, -0.6, 1.5, 3.1], "RPBE": [0.64, 1.52, -3.4, -0.7, 1.2], "bonds_at_the_saddle": "N–H 1.25 Å, N–H 1.39 Å", "log10_prefactor": 12.6}, {"step": "NH2* + NH* → NH3* + N*", "times": "1/2", "rev-vdW-DF2": [0.68, 0.83, 3.1, 4.5, 5.5], "r²SCAN+rVV10": [0.97, 1.08, 0.4, 2.3, 3.6], "optB88-vdW": [0.91, 1.07, 0.5, 2.4, 3.7], "RPBE": [1.06, 1.3, -1.9, 0.4, 2.0], "bonds_at_the_saddle": "N–H 1.23 Å, N–H 1.40 Å", "log10_prefactor": 11.8}, {"step": "Ti(N(CH3)2)(Cp)* + N* → Ti(N(CH3)2)CpN*", "rev-vdW-DF2": [-2.5, 0.22, 10.5, 10.9, 11.2], "r²SCAN+rVV10": [-2.69, 10.1, 10.6, 10.9], "optB88-vdW": [-2.61, 0.22, 10.5, 11.0, 11.2], "RPBE": [-2.56, 0.22, 10.5, 10.9, 11.2], "bonds_at_the_saddle": "Ti–N 3.06 Å", "log10_prefactor": 12.9}, {"step": "Ti(N(CH3)2)CpN* → TiCpN* + N(CH3)2*", "rev-vdW-DF2": [1.38, 1.75, -4.8, -1.6, 0.7], "r²SCAN+rVV10": [1.29, 1.82, -5.6, -2.3, 0.1], "optB88-vdW": [1.35, 1.72, -4.5, -1.4, 0.8], "RPBE": [0.89, 1.59, -3.1, -0.2, 1.8], "bonds_at_the_saddle": "Ti–N 3.19 Å", "log10_prefactor": 13.8}, {"step": "TiCpN* → TiN* + (Cp)*", "rev-vdW-DF2": [1.47, 1.58, -3.3, -0.4, 1.6], "r²SCAN+rVV10": [1.69, 1.73, -5.0, -1.8, 0.4], "optB88-vdW": [1.43, 1.55, -3.0, -0.2, 1.8], "RPBE": [1.84, 2.0, -7.8, -4.2, -1.6], "bonds_at_the_saddle": "Ti–C 3.13 Å", "log10_prefactor": 13.4}, {"step": "N(CH3)2* → CH3NCH2* + H*", "values": "as above"}, {"step": "(Cp)* + H* → CpH*", "rev-vdW-DF2": [0.28, 0.88, 3.3, 5.0, 6.1], "r²SCAN+rVV10": [0.53, 1.11, 0.8, 2.9, 4.4], "optB88-vdW": [0.34, 1.01, 1.9, 3.8, 5.1], "RPBE": [0.14, 0.83, 3.8, 5.4, 6.5], "bonds_at_the_saddle": "C–H 1.39 Å", "log10_prefactor": 12.7}, {"step": "CpH* → CpH(g)", "rev-vdW-DF2": [0.69, 0.69, 9.7, 10.8, 11.5], "r²SCAN+rVV10": [0.83, 0.83, 8.1, 9.5, 10.4], "optB88-vdW": [0.8, 0.8, 8.5, 9.8, 10.7], "RPBE": [-0.31, 0.0, 13.0, 13.1, 13.1], "log10_prefactor": 16.8}, {"step": "N(CH3)2* + H* → HN(CH3)2*", "times": "3/2", "rev-vdW-DF2": [-0.65, 0.46, 7.0, 8.0, 8.6], "r²SCAN+rVV10": [-0.45, 0.67, 4.9, 6.2, 7.1], "optB88-vdW": [-0.53, 5.4, 6.6, 7.4], "RPBE": [-0.55, 0.59, 5.6, 6.8, 7.6], "bonds_at_the_saddle": "N–H 1.53 Å", "log10_prefactor": 12.0}, {"step": "HN(CH3)2* → HN(CH3)2(g)", "times": "3/2", "rev-vdW-DF2": [1.03, 1.03, 6.9, 8.6, 9.7], "r²SCAN+rVV10": [1.15, 1.15, 5.6, 7.5, 8.8], "optB88-vdW": [1.12, 1.12, 5.9, 7.7, 9.0], "RPBE": [0.19, 0.19, 13.0, 13.1, 13.1], "log10_prefactor": 17.6}, {"step": "CH3NCH2* → CH3NCH2(g)", "values": "as above"}, {"step": "TiN* → TiN(s), as at a kink, with no saddle by assumption", "reaction_energy_eV": {"rev-vdW-DF2": -4.02, "r²SCAN+rVV10": -4.18, "optB88-vdW": -3.94, "RPBE": -3.71}}, {"step": "NH3* → NH3(g)", "times": "1/2", "rev-vdW-DF2": [0.86, 0.86, 7.0, 8.4, 9.3], "r²SCAN+rVV10": [0.93, 0.93, 6.2, 7.7, 8.8], "optB88-vdW": [0.89, 0.89, 6.7, 8.1, 9.1], "RPBE": [0.37, 0.37, 12.2, 12.7, 13.0], "log10_prefactor": 15.9}]}]}, "competing_reactions": {"fastest_steps_of_each_reactant_and_ligand": {"Ti(N(CH3)2)3(Cp)*": [{"step": "Ti(N(CH3)2)3(Cp)* → Ti(N(CH3)2)3Cp(g)", "rev-vdW-DF2": [1.11, 1.11, 11.3, 13.1, 13.1], "r²SCAN+rVV10": [1.83, 1.83, 3.7, 6.9, 9.1], "optB88-vdW": [1.47, 1.47, 7.5, 10.1, 11.8], "RPBE": [-1.8, 0.0, 13.0, 13.1, 13.1], "log10_prefactor": 22.9}, {"step": "Ti(N(CH3)2)3(Cp)* → Ti(N(CH3)2)3* + (Cp)*", "values": "as above"}, {"step": "Ti(N(CH3)2)3(Cp)* → Ti(cyclo[CCHCHCHCH])(N(CH3)2)3* + H*", "rev-vdW-DF2": [-0.49, 0.99, 5.3, 6.8, 7.9], "r²SCAN+rVV10": [-0.41, 1.3, 2.0, 4.1, 5.7], "optB88-vdW": [-0.54, 1.11, 4.0, 5.8, 7.1], "RPBE": [-0.51, 0.94, 5.8, 7.3, 8.3], "bonds_at_the_saddle": "C–H 1.41 Å", "log10_prefactor": 15.5}], "(CH3)2NNH2*": [{"step": "(CH3)2NNH2* → N(CH3)2* + NH2*", "rev-vdW-DF2": [-1.31, 0.41, 9.6, 10.3, 10.7], "r²SCAN+rVV10": [-1.6, 0.46, 9.1, 9.8, 10.3], "optB88-vdW": [-1.46, 0.35, 10.2, 10.7, 11.1], "RPBE": [-1.65, 0.43, 9.4, 10.1, 10.5], "bonds_at_the_saddle": "N–N 1.82 Å", "log10_prefactor": 13.8}, {"step": "(CH3)2NNH2* → (CH3)2NNH2(g)", "rev-vdW-DF2": [1.15, 1.15, 6.5, 8.4, 9.7], "r²SCAN+rVV10": [1.3, 1.3, 4.9, 7.1, 8.6], "optB88-vdW": [1.26, 1.26, 5.3, 7.4, 8.9], "RPBE": [0.02, 0.02, 13.0, 13.1, 13.1], "log10_prefactor": 18.5}, {"step": "(CH3)2NNH2* → CH3N(CH3)NH* + H*", "values": "as above"}], "N(CH3)2*": [{"step": "N(CH3)2* → CH3NCH2* + H*", "values": "as above"}], "(Cp)*": [{"step": "(Cp)* → cyclo[CCHCHCHCH]* + H*", "rev-vdW-DF2": [1.65, 2.11, -9.1, -5.4, -2.8], "r²SCAN+rVV10": [1.47, 2.15, -9.5, -5.7, -3.1], "optB88-vdW": [1.56, 2.19, -9.9, -6.1, -3.4], "RPBE": [1.68, 2.21, -10.1, -6.2, -3.5], "bonds_at_the_saddle": "C–H 1.62 Å", "log10_prefactor": 13.2}, {"step": "(Cp)* → CHCHCHCHCH*", "rev-vdW-DF2": [2.23, 2.43, -12.8, -8.4, -5.3], "r²SCAN+rVV10": [2.11, 2.42, -12.7, -8.3, -5.3], "optB88-vdW": [2.08, 2.4, -12.5, -8.2, -5.1], "RPBE": [2.05, 2.6, -14.6, -9.9, -6.6], "bonds_at_the_saddle": "C–C 2.18 Å", "log10_prefactor": 13.0}]}, "the_precursor_alone": {"about": "One dose and purge of the precursor on the clean face at 400 °C, in rev-vdW-DF2's simulation.", "gases_given_off_less_taken_up_per_nm2": {"CH3NCH2(g)": 0.71, "H2(g)": 0.35, "Ti(N(CH3)2)3Cp(g)": -0.3, "CpH(g)": 0.027}, "left_on_each_nm2": {"Ti(N(CH3)2)(Cp)*": 0.2, "Ti*": 0.062}, "one_of_its_routes": "Ti(N(CH3)2)3Cp(g) → Ti(N(CH3)2)(Cp)* + 2 CH3NCH2(g) + H2(g)", "steps": [{"step": "Ti(N(CH3)2)3Cp(g) → Ti(N(CH3)2)3(Cp)*", "values": "as above"}, {"step": "Ti(N(CH3)2)3(Cp)* → Ti(N(CH3)2)3* + (Cp)*", "values": "as above"}, {"step": "Ti(N(CH3)2)3* → Ti(N(CH3)2)2* + N(CH3)2*", "values": "as above"}, {"step": "Ti(N(CH3)2)2* + (Cp)* → Ti(N(CH3)2)2(Cp)*", "values": "as above"}, {"step": "Ti(N(CH3)2)2(Cp)* → Ti(N(CH3)2)(Cp)* + N(CH3)2*", "values": "as above"}, {"step": "N(CH3)2* → CH3NCH2* + H*", "times": "2", "values": "as above"}, {"step": "CH3NCH2* → CH3NCH2(g)", "times": "2", "values": "as above"}, {"step": "2 H* → H2*", "values": "as above"}, {"step": "H2* → H2(g)", "values": "as above"}]}, "by_thermodynamics": {"about": "Each reactant's most favourable overall reaction by itself or with the film, whatever its rate, among the calculated solids and this network's gases, by rev-vdW-DF2's free energy at 300 °C.", "Ti(N(CH3)2)3Cp": {"reaction": "Ti(N(CH3)2)3Cp(g) → TiN(s) + 21/4 C(s) + N2(g) + 23/4 CH4(g)", "electronic energy, and free energy at 200, 300 and 400 °C with each gas at 1 bar, in eV": {"rev-vdW-DF2": [-5.48, -9.45, -10.17, -10.88], "r²SCAN+rVV10": [-5.66, -9.63, -10.35, -11.06], "optB88-vdW": [-5.53, -9.5, -10.23, -10.93], "RPBE": [-5.72, -9.69, -10.42, -11.12]}, "agreement": "The functionals agree on the sign at 300 °C, where they differ by up to 0.25 eV, or 2% of its mean size."}, "(CH3)2NNH2": {"reaction": "(CH3)2NNH2(g) → N2(g) + 2 CH4(g)", "electronic energy, and free energy at 200, 300 and 400 °C with each gas at 1 bar, in eV": {"rev-vdW-DF2": [-1.71, -3.26, -3.54, -3.81], "r²SCAN+rVV10": [-1.76, -3.32, -3.59, -3.87], "optB88-vdW": [-1.83, -3.38, -3.66, -3.94], "RPBE": [-2.3, -3.86, -4.13, -4.41]}, "agreement": "The functionals agree on the sign at 300 °C, where they differ by up to 0.59 eV, or 16% of its mean size."}}, "decomposition_in_the_gas": {"method": "Single points in Gaussian bases in our DFT code, on PBE0-D3(BJ) structures, for the single steps that a search with the learned potential OrbMol-v2 found likeliest. Saddles have transition-state theory's rates, and bonds that break without one a ceiling, from rejoining at every collision. The rates are for 10 Pa of the vapour in 100 Pa of N2, and are forward ones alone, so less is lost where the products rejoin. Surfaces, chains and routes of several steps aren't counted, and can be far faster. Against 5 measured rates of silanes' and aluminium alkyls' eliminations at high pressure, the rates were off by a mean factor of 18.1 in ωB97M-V, 19.8 in PBE0-D3(BJ) and 86.0 in r²SCAN-D4. As free-energy barriers, in ωB97M-V, 8 differences between them of over 0.2 eV (0.68 on average) were 29% off, and 100% had the right sign. So ωB97M-V missed our pass mark (tenfold, with differences under 50% off and 85% right in sign). No transition metal's rate was checked, nor the slowing at low pressure. These rates aren't in the simulation.", "Ti(N(CH3)2)3Cp": {"fastest_at_400_°C": "Ti(N(CH3)2)3Cp → Ti(CH3NCH2)(N(CH3)2)Cp + HN(CH3)2", "log10 of the calculated channels' forward rate per second at 200, 300 and 400 °C": {"ωB97M-V": [-1.6, 0.9, 2.6], "PBE0-D3(BJ)": [-0.1, 2.1, 3.7], "r²SCAN-D4": [-0.2, 2.0, 3.6], "ωB97M(2)": [-1.1, 1.2, 2.9], "CCSD(T)": [-1.4, 1.0, 2.8]}}, "(CH3)2NNH2": {"fastest_at_400_°C": "(CH3)2NNH2 → N(CH3)2 + NH2", "log10 of a ceiling on the calculated channels' forward rate per second at 200, 300 and 400 °C": {"ωB97M-V": [-9.6, -4.9, -1.7], "PBE0-D3(BJ)": [-8.5, -4.0, -1.1], "r²SCAN-D4": [-6.3, -2.5, 0.1], "ωB97M(2)": [-10.2, -5.3, -2.0], "CCSD(T)": [-9.4, -4.7, -1.6]}}}}, "simulated_growth": {"about": "Simulated every 25 °C. Growth is the metal's atoms a nm² in the last cycle, and counts from 0.15. It's unlimited, as in chemical vapour deposition, if it's over 30 or if a dose of the precursor by itself still deposits over a quarter as much after 200 to 1,900 s of it, on the shared steps, which lack any traps or routes that this cycle's add. That deposit may then still be changing, by tenfold or more. What one reactant deposits otherwise is named at about that share, and etching is a net loss of the metal. Such rates assume an endless supply of gas. Self-limited growth needn't be saturated, since the cycle may clear the residues that stop a reactant by itself. A window is where growth is self-limited, the metal's share of the deposit is within 9 at.% of the film's, the precursor doesn't go on depositing with its residues, and no foreign solid is named. One is named only if it's favoured at the end of every dose (in unlimited growth, of the precursor's), among the elements and the incomplete set of compounds, nearly all binary, that were calculated. The face also has to hold over one atom a nm² of each of its foreign elements, even if only in whole ligands, so a solid may be favoured within a window too. Of several, the one that gains most for each of its atoms is named, though another may be more stable. Wherever growth passed those tests as self-limited, up to five cycles were also run with the precursor's dose 100 times as long, and likewise with that of any co-reactant with Al or Zn. The precursor's part of a deposit is its metal, and that co-reactant's is all the rest. Unless that part was then under 4.5 atoms a nm², or under 7.5 times the usual growth, whole runs followed with the dose 10 and 100 times as long, and one that swings gives its mean. A rise from one length to the next is steep if each usual dose's length adds over 0.15 atoms a nm², and over a quarter of the usual growth. Growth doesn't count as self-limited where that part passes 45 atoms a nm² (80 for the precursor on a metal, with a co-reactant of Si or B, or with one of Al or Zn where the precursor alone deposits under 0.15) with or after a steep rise, even if it then levels off. Where the hundredfold dose gave under 45, but over 13.5 and over 22.5 times the usual growth, a dose 1,000 times as long was run too, which counts only if its own rise is steep. All those runs start from the clean face, which a longer dose can poison sooner, so a rise can be missed. The amounts are given up to 400 °C, and not for the further runs. All four functionals put every checked deposition from a halide, a carbonyl or RuO4 too far uphill, by about half of its enthalpy's mean size, so a lack of growth, or etching, may be false even where they agree.", "doubt": "On a nitride the model has only some of the states through which a real cycle may run, and the metal has to lose its halogens and organic ligands before it joins the film. That can decide the outcome, so a lack of growth may be false. What the precursor deposits by itself may be the film, or a solid that would soon cover the face, though it grows at this face's rates. The precursor's carbon has no sink in the model's main runs, so any that stays shuts the face, and limits the growth by assumption. A lack of deposition by the precursor alone, or a window's upper end, is therefore no sign that it's stable. In the other limit, if its carbon can also become graphite with no barrier, which may be too easy, the precursor alone first goes on depositing at 425 °C in rev-vdW-DF2. Only bare C atoms and chains become graphite, so any other fragments can jam the face, and delay that by over 100 K.", "rev-vdW-DF2": {"outcomes": {"50 to 325 °C": "no growth of TiN", "350 to 375 °C": "self-limited growth", "400 to 450 °C": "unlimited growth, with solid TiC favoured", "475 to 625 °C": "unlimited growth", "650 °C": "no growth of TiN"}, "°C": [100, 150, 200, 250, 300, 350, 400], "Ti in a cycle": [0, 0, 0, 0, 0.029, 0.22, 0.29], "N in a cycle": [0, 0, 0, 0, 0.029, 0.22, 0.29], "Ti from the precursor alone, with no sink for its carbon": [0, 0, 0, 0, 0, 0.0061, 0.11], "Ti from the precursor alone, if its residues can form solids, and its carbon graphite, with no barrier": [0, 0, 0, 0, 0, 0.0061, 0.11], "C left in broken ligands by its first dose": [0.01, 0.019, 0.03, 0.041, 0.11, 0.04, 0.13], "at_325_°C_where_the_cycles_give_no_growth": {"left_on_each_nm2": {"Ti(N(CH3)2)CpN*": 0.38, "Ti(N(CH3)2)Cp(NH)*": 0.078, "(Cp)*": 0.065}, "most_limiting_step": "TiCpN* → TiN* + (Cp)*, in the dose and purge of (CH3)2NNH2. Its barrier on the bare face is 1.58 eV. Made ten times faster both ways, it raises the growth a few cycles later from 0.095 to 0.17, the most of 41 tried that pile up no residue. Over the last 20 of 200 more cycles the mean growth is 0.17 with that haste, and 0.095 without."}}, "r²SCAN+rVV10": {"outcomes": {"50 to 300 °C": "no growth of TiN", "325 °C": "no growth of TiN, with solid C favoured", "350 to 550 °C": "self-limited growth, with solid C favoured", "575 to 650 °C": "unlimited growth, with solid TiC favoured"}, "°C": [100, 150, 200, 250, 300, 350, 400], "Ti in a cycle": [0, 0, 0, 0, 0, 0.23, 1.3], "N in a cycle": [0, 0, 0, 0, 0, 0.23, 1.3], "Ti from the precursor alone, with no sink for its carbon": [0, 0, 0, 0, 0, 0, 0], "Ti from the precursor alone, if its residues can form solids, and its carbon graphite, with no barrier": [0, 0, 0, 0, 0, 0, 0], "C left in broken ligands by its first dose": [0.24, 0.22, 0.21, 0.2, 0.17, 0.71, 3.8], "at_325_°C_where_the_cycles_give_no_growth": {"left_on_each_nm2": {"Ti(N(CH3)2)CpN*": 1.8, "NH*": 0.78, "(Cp)*": 0.1, "TiCpN*": 0.08}, "most_limiting_step": "TiCpN* → TiN* + (Cp)*, in the dose and purge of Ti(N(CH3)2)3Cp. Its barrier on the bare face is 1.73 eV. Made ten times faster both ways, it raises the growth a few cycles later from 0.045 to 0.16, the most of 34 tried that pile up no residue. Over the last 20 of 200 more cycles the mean growth is 0.16 with that haste, and 0.045 without."}}, "optB88-vdW": {"outcomes": {"50 to 300 °C": "no growth of TiN", "325 to 375 °C": "self-limited growth", "400 to 550 °C": "unlimited growth, with solid TiC favoured", "575 to 650 °C": "unlimited growth"}, "°C": [100, 150, 200, 250, 300, 350, 400], "Ti in a cycle": [0, 0, 0, 0, 0.11, 0.94, 1.3], "N in a cycle": [0, 0, 0, 0, 0.11, 0.94, 1.3], "Ti from the precursor alone, with no sink for its carbon": [0, 0, 0, 0, 0, 0.075, 0.73], "Ti from the precursor alone, if its residues can form solids, and its carbon graphite, with no barrier": [0, 0, 0, 0, 0, 0.075, 0.73], "C left in broken ligands by its first dose": [0, 0, 0.0063, 0.014, 0.17, 0.073, 0.18], "at_300_°C_where_the_cycles_give_no_growth": {"left_on_each_nm2": {"Ti(N(CH3)2)CpN*": 1.6, "NH*": 0.44, "Ti(N(CH3)2)Cp(NH)*": 0.11, "(Cp)*": 0.064}, "most_limiting_step": "TiCpN* → TiN* + (Cp)*, in the dose and purge of Ti(N(CH3)2)3Cp. Its barrier on the bare face is 1.55 eV. Made ten times faster both ways, it raises the growth a few cycles later from 0.11 to 0.27, the most of 44 tried that pile up no residue. Over the last 20 of 200 more cycles the mean growth is 0.27 with that haste, and 0.11 without."}}, "RPBE": {"outcomes": {"50 to 650 °C": "no growth of TiN"}, "°C": [100, 150, 200, 250, 300, 350, 400], "Ti in a cycle": [0, 0, 0, 0, 0, 0, 0], "N in a cycle": [0, 0, 0, 0, 0, 0, 0], "Ti from the precursor alone, with no sink for its carbon": [0, 0, 0, 0, 0, 0, 0], "Ti from the precursor alone, if its residues can form solids, and its carbon graphite, with no barrier": [0, 0, 0, 0, 0, 0, 0], "C left in broken ligands by its first dose": [0, 0, 0, 0, 0, 0, 0], "at_400_°C_where_the_cycles_give_no_growth": {"left_on_each_nm2": {}}}, "rev-vdW-DF2, if every adsorbate crowds every other": {"50 to 325 °C": "no growth of TiN", "350 to 375 °C": "self-limited growth", "400 to 450 °C": "unlimited growth, with solid TiC favoured", "475 to 600 °C": "unlimited growth", "625 to 650 °C": "no growth of TiN"}}, "one_simulated_cycle": {"about": "Cycle 7 of rev-vdW-DF2's simulation at 375 °C, on each nm². Only the largest amounts are given.", "doses": [{"dose": "Ti(N(CH3)2)3Cp", "gases_given_off_less_taken_up": {"CH3NCH2(g)": 0.67, "Ti(N(CH3)2)3Cp(g)": -0.31, "H2(g)": 0.27, "CpH(g)": 0.14}, "left_after_its_purge": {"Ti(N(CH3)2)(Cp)*": 0.28, "(Cp)*": 0.053}, "change_in_solids": {}}, {"dose": "(CH3)2NNH2", "gases_given_off_less_taken_up": {"(CH3)2NNH2(g)": -6900000, "NH3(g)": 6800000, "CH3NCH2(g)": 6800000, "HN(CH3)2(g)": 140000, "N2(g)": 48000, "H2(g)": 840, "NHNH(g)": 240}, "left_after_its_purge": {"(Cp)*": 0.17}, "change_in_solids": {"TiN(s)": 0.3}}]}, "simulated_window_up_to_400_°C": {"rev-vdW-DF2": "350 to 375 °C", "r²SCAN+rVV10": "none", "optB88-vdW": "325 to 375 °C", "RPBE": "none", "agreement": "The functionals disagree on whether there is one.", "rev-vdW-DF2, if every adsorbate crowds every other": "350 to 375 °C", "rev-vdW-DF2, if the steps whose tops weren't found have no barrier": "350 to 375 °C", "what the precursor's own deposition leaves of each window if its carbon can also become graphite with no barrier": {"rev-vdW-DF2": "350 to 375 °C", "optB88-vdW": "325 to 375 °C"}, "caveat": "Within rev-vdW-DF2's window, a long dose of the precursor by itself favours solid TiC. It might go on decomposing on that solid, which the model can't show, so a real window may end far lower.", "solids_within_a_cycle": "At 375 °C rev-vdW-DF2 favours solid C after Ti(N(CH3)2)3Cp, by 0.67 eV an atom. The model keeps such atoms on top, for another dose to remove, so a real film may be less pure, or that solid.", "self-limited growth, without the window's other conditions": {"rev-vdW-DF2": "350 to 375 °C", "r²SCAN+rVV10": "350 to 400 °C", "optB88-vdW": "325 to 375 °C", "RPBE": "none"}}}